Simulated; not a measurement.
{"material": "BaTiO₃/SrHf₀.₂₅Sn₀.₇₅O₃ on BaTiO₃(001)", "family": "junctions of perovskite oxides", "design": {"substrate": "BaTiO3", "face": "001", "first": "BaTiO3", "second": "SrHf0.25Sn0.75O3"}, "junction": "BaTiO₃/SrHf₀.₂₅Sn₀.₇₅O₃ on BaTiO₃(001)", "structure": "perovskite", "substrate": "BaTiO₃", "face": "(001)", "method": {"program": "dft", "version": "0.2.0 for most permittivities and relaxations of superlattices", "settings": "PAW at 520 eV. Each layer is relaxed in r²SCAN as a strained bulk crystal. Its band edges are those of a dielectric-dependent hybrid, which is PBE0 with its share of exact exchange set once to the inverse of the layer's electronic permittivity in r²SCAN. r²SCAN adds the shifts from a finer k-mesh and from spin–orbit coupling. The potentials at the atoms of an r²SCAN superlattice line up the two layers, whose middles are held while the interfaces relax, and the barriers are the mean of its two interfaces'."}, "check_against_measurements": {"summary": "The barrier for holes was compared with five measured junctions (Schafranek et al., 2011; Treske et al., 2015; Baniecki et al., 2017; Kim et al., 2019; Hoffmann et al., 2026), which are too few for a verdict. Two of the five are photoemission values that their authors think 0.3 and 0.4 eV too small, and two more junctions were left out since laboratories disagree. Its mean error was 0.58 eV in a value, more than the measured values' mean size of 0.34 eV, and 0.43 eV in a change between two junctions, which beats predicting no change (0.73 eV) only through one of the five. Two barriers calculated as 1.1 eV were measured as 0.16 and 0.30 eV, and one calculated as −0.54 eV as 0.15 eV. HSE06, which hadn't been chosen beforehand, did better on the same five, with 0.37 eV in a value and 0.16 eV in a change. The barrier for electrons did worse than predicting no change, with a mean error of 1.2 eV on six junctions, whose values were derived from valence offsets and gaps, or from tunnelling fits that their authors call underestimates (Kim et al., 2017 and 2019; Cho et al., 2021). Alloys and the gaps are unchecked.", "properties": {"barrier for holes": {"bar": "missed, with too few cases, an error in a change of 0.43 eV, against a bar of 0.35 and 0.73 for predicting no change, and an error in a value of 0.58 eV, against a bar of 0.17", "least_change_taken_as_resolved": "0.75 eV"}}, "failed": {"barrier for electrons": "an error in a change of 0.83 eV, against a bar of 0.13 and 0.27 for predicting no change"}}, "warnings": "An alloy is one small ordered cell, the interfaces are undoped, and the atoms don't vibrate. Whether a layer could be grown, or would relax its strain, separate or take another structure, is untested. Each bulk layer keeps a centre of inversion, so a ferroelectric is calculated unpolarised. The superlattice's free planes can polarise. In five junctions with a titanate, barring their moves in the plane changed the r²SCAN line-up by up to 0.05 eV. Relaxed in the DFT code's r²SCAN, eleven alloys' lattice constants lay from 0.1% below to 0.8% above the interpolated ones, so an alloy's strains can be out by that much. Two B cations in equal amounts are in rock-salt order, whose gap may be far from a random alloy's. The layers share an AO plane at one interface and a BO₂ plane at the other, and the barriers are the mean of the two. Those planes leave no charge even where the cations' valences differ, so any electron gas is left out.", "definitions": "The barrier for electrons is the second layer's conduction edge less the first's, and that for holes is the first's valence edge less the second's. Of the four methods, the last is the result, and the only one that the check against measurements speaks of. The substrate only sets the lattice in the plane. Strain is positive under tension, against a lattice that in an alloy is interpolated linearly between calculated ones.", "barriers_from_the_first_layer_into_the_second_eV": {"r²SCAN": {"electrons": 1.241, "holes": 0.338}, "HSE06": {"electrons": 1.082, "holes": 0.419}, "dielectric-dependent hybrid": {"electrons": 1.358, "holes": 0.952}, "that hybrid with spin–orbit coupling": {"electrons": 1.372, "holes": 0.959}}, "calculated_alignment": "straddling (type I)", "layers": [{"material": "BaTiO₃", "is_an_ordered_model_of_an_alloy": false, "strains_along_the_cell_vectors_in_the_plane_percent": [0.0, 0.0], "principal_strains_in_the_plane_percent": [0.0, 0.0], "strain_along_the_growth_percent": -0.01, "mean_bonds_A": {"Ti–O": 1.997}, "mean_B_O_B_angles_degrees": {"in the plane": 180.0, "across the plane": 180.0}, "electronic_permittivity_r2scan": 6.04, "share_of_exact_exchange": 0.165, "orbitals_of_the_edges_r2scan": {"valence": {"O 2p": 1.0}, "conduction": {"Ti 3d": 1.0}}, "gap_eV": {"r²SCAN": 2.173, "HSE06": 3.222, "dielectric-dependent hybrid": 3.203, "that hybrid with spin–orbit coupling": 3.187}, "structure_before_relaxing_A": {"symbols": ["O", "O", "O", "O", "O", "O", "O", "O", "O", "O", "O", "O", "Ti", "Ti", "Ti", "Ti", "Ba", "Ba", "Ba", "Ba"], "cell": [[5.649, 0.0, 0.0], [0.0, 5.649, 0.0], [0.0, 0.0, 7.988]], "positions": [[1.271025, 1.553475, -0.199722], [4.095525, 1.271025, 0.199722], [1.553475, 4.377975, -0.199722], [4.377975, 4.095525, 0.199722], [0.282418, 0.0, 1.997], [2.542082, 2.8245, 1.997], [1.271025, 1.553475, 4.193722], [4.095525, 1.271025, 3.794278], [1.553475, 4.377975, 4.193722], [4.377975, 4.095525, 3.794278], [-0.282418, 0.0, 5.991], [3.106918, 2.8245, 5.991], [0.0, 0.0, 0.0], [2.8245, 2.8245, 0.0], [0.0, 0.0, 3.994], [2.8245, 2.8245, 3.994], [2.8245, 0.0, 1.997], [0.0, 2.8245, 1.997], [2.8245, 0.0, 5.991], [0.0, 2.8245, 5.991]]}, "structure_after_relaxing_A": {"symbols": ["O", "O", "O", "O", "O", "O", "O", "O", "O", "O", "O", "O", "Ti", "Ti", "Ti", "Ti", "Ba", "Ba", "Ba", "Ba"], "cell": [[5.649, 0.0, 0.0], [0.0, 5.649, 0.0], [0.0, 0.0, 7.987592]], "positions": [[1.412402, 1.412211, 7.987475], [4.236902, 1.412289, 0.000116], [1.412098, 4.236711, 7.987475], [4.236598, 4.236789, 0.000116], [0.000198, -4.3e-05, 1.996898], [2.824302, 2.824457, 1.996898], [1.412402, 1.412211, 3.993912], [4.236902, 1.412289, 3.99368], [1.412098, 4.236711, 3.993912], [4.236598, 4.236789, 3.99368], [5.648802, 4.3e-05, 5.990694], [2.824698, 2.824543, 5.990694], [0.0, 0.0, -0.0], [2.8245, 2.8245, -0.0], [-0.0, 0.0, 3.993796], [2.8245, 2.8245, 3.993796], [2.824537, -9e-06, 1.996898], [-3.7e-05, 2.824491, 1.996898], [2.824463, 9e-06, 5.990694], [3.7e-05, 2.824509, 5.990694]]}}, {"material": "SrHf₀.₂₅Sn₀.₇₅O₃", "is_an_ordered_model_of_an_alloy": true, "strains_along_the_cell_vectors_in_the_plane_percent": [-1.53, -1.53], "principal_strains_in_the_plane_percent": [-1.53, -1.53], "strain_along_the_growth_percent": 1.19, "mean_bonds_A": {"Hf–O": 2.061, "Sn–O": 2.05}, "mean_B_O_B_angles_degrees": {"in the plane": 156.8, "across the plane": 161.3}, "electronic_permittivity_r2scan": 3.93, "share_of_exact_exchange": 0.255, "orbitals_of_the_edges_r2scan": {"valence": {"O 2p": 0.993}, "conduction": {"O 2s": 0.245, "O 2p": 0.185, "Hf 6s": 0.029, "Sn 5s": 0.408, "Sr 4s": 0.009, "Sr 5s": 0.117}}, "gap_eV": {"r²SCAN": 3.752, "HSE06": 4.722, "dielectric-dependent hybrid": 5.513, "that hybrid with spin–orbit coupling": 5.518}, "structure_before_relaxing_A": {"symbols": ["O", "O", "O", "O", "O", "O", "O", "O", "O", "O", "O", "O", "Hf", "Sn", "Sn", "Sn", "Sr", "Sr", "Sr", "Sr"], "cell": [[5.649, 0.0, 0.0], [0.0, 5.649, 0.0], [0.0, 0.0, 8.189605]], "positions": [[1.271025, 1.553475, -0.204724], [4.095525, 1.271025, 0.204724], [1.553475, 4.377975, -0.204724], [4.377975, 4.095525, 0.204724], [0.282473, 0.0, 2.047401], [2.542027, 2.8245, 2.047401], [1.271025, 1.553475, 4.299526], [4.095525, 1.271025, 3.890079], [1.553475, 4.377975, 4.299526], [4.377975, 4.095525, 3.890079], [-0.282473, 0.0, 6.142204], [3.106973, 2.8245, 6.142204], [0.0, 0.0, 0.0], [2.8245, 2.8245, 0.0], [0.0, 0.0, 4.094803], [2.8245, 2.8245, 4.094803], [2.8245, 0.0, 2.047401], [0.0, 2.8245, 2.047401], [2.8245, 0.0, 6.142204], [0.0, 2.8245, 6.142204]]}, "structure_after_relaxing_A": {"symbols": ["O", "O", "O", "O", "O", "O", "O", "O", "O", "O", "O", "O", "Hf", "Sn", "Sn", "Sn", "Sr", "Sr", "Sr", "Sr"], "cell": [[5.649, 0.0, 0.0], [0.0, 5.649, 0.0], [-0.001883, 0.02162, 8.210661]], "positions": [[1.189332, 1.669317, 7.965077], [3.998646, 1.189564, 0.245578], [1.648471, 4.481056, 7.965084], [4.457786, 4.001303, 0.245585], [0.318555, 0.061629, 2.061763], [2.477785, 2.898366, 2.061143], [1.189515, 1.644604, 4.370149], [4.012608, 1.201765, 3.834503], [1.634509, 4.468855, 4.376159], [4.457603, 4.026016, 3.840512], [5.328562, -0.040008, 6.148898], [3.169333, 2.772255, 6.149519], [-0.0, -0.0, 0.0], [2.8245, 2.8245, 0.0], [-0.000941, 0.01081, 4.105331], [2.823559, 2.83531, 4.105331], [2.844009, -0.142506, 2.061966], [-0.031684, 2.688547, 2.064655], [2.803108, 0.164126, 6.148696], [0.029802, 2.982073, 6.146006]]}}], "superlattice": {"thicknesses_A": {"BaTiO₃": 22.0, "SrHf₀.₂₅Sn₀.₇₅O₃": 26.7}, "atoms_held": [1, 3, 6, 8, 11, 14, 17, 20, 23, 26, 29, 31, 34, 36, 39, 42, 45, 48, 51, 53, 56, 59, 63, 66, 70, 73, 76, 79, 82, 85, 89, 92, 95, 98, 102, 105, 108, 111, 115, 118], "structure_before_relaxing_A": {"symbols": ["O", "O", "O", "O", "O", "O", "O", "O", "O", "O", "O", "O", "O", "O", "O", "O", "O", "O", "O", "O", "O", "O", "O", "O", "O", "O", "O", "O", "O", "O", "O", "O", "O", "Ti", "Ti", "Ti", "Ti", "Ti", "Ti", "Ti", "Ti", "Ti", "Ti", "Ti", "Ba", "Ba", "Ba", "Ba", "Ba", "Ba", "Ba", "Ba", "Ba", "Ba", "Ba", "O", "O", "O", "O", "O", "O", "O", "O", "O", "O", "O", "O", "O", "O", "O", "O", "O", "O", "O", "O", "O", "O", "O", "O", "O", "O", "O", "O", "O", "O", "O", "O", "O", "O", "O", "O", "O", "O", "O", "Hf", "Hf", "Hf", "Sn", "Sn", "Sn", "Sn", "Sn", "Sn", "Sn", "Sn", "Sn", "Sn", "Sr", "Sr", "Sr", "Sr", "Sr", "Sr", "Sr", "Sr", "Sr", "Sr", "Sr", "Sr", "Sr"], "cell": [[5.649, 0.0, 0.0], [0.0, 5.649, 0.0], [-0.00612, 0.070265, 48.650526]], "positions": [[1.406282, 1.482476, 48.650409], [1.412402, 1.412211, 7.987475], [1.412402, 1.412211, 15.975067], [4.236902, 1.412289, 7.987708], [4.236902, 1.412289, 15.9753], [1.405978, 4.306976, 48.650409], [1.412098, 4.236711, 7.987475], [1.412098, 4.236711, 15.975067], [4.236598, 4.236789, 7.987708], [4.236598, 4.236789, 15.9753], [0.000198, 5.648957, 1.996898], [0.000198, 5.648957, 9.98449], [0.000198, 5.648957, 17.972082], [2.824302, 2.824457, 1.996898], [2.824302, 2.824457, 9.98449], [2.824302, 2.824457, 17.972082], [1.412402, 1.412211, 3.993912], [1.412402, 1.412211, 11.981504], [1.412402, 1.412211, 19.969096], [4.236902, 1.412289, 3.99368], [4.236902, 1.412289, 11.981272], [4.236902, 1.412289, 19.968864], [1.412098, 4.236711, 3.993912], [1.412098, 4.236711, 11.981504], [1.412098, 4.236711, 19.969096], [4.236598, 4.236789, 3.99368], [4.236598, 4.236789, 11.981272], [4.236598, 4.236789, 19.968864], [-0.000198, 5.649043, 5.990694], [-0.000198, 5.649043, 13.978286], [2.824698, 2.824543, 5.990694], [2.824698, 2.824543, 13.978286], [2.824698, 2.824543, 21.965878], [-0.0, -0.0, 0.0], [-0.0, 5.649, 7.987592], [-0.0, 5.649, 15.975184], [2.8245, 2.8245, 7.987592], [2.8245, 2.8245, 15.975184], [-0.0, 5.649, 3.993796], [-0.0, 5.649, 11.981388], [-0.0, 5.649, 19.96898], [2.8245, 2.8245, 3.993796], [2.8245, 2.8245, 11.981388], [2.8245, 2.8245, 19.96898], [2.824537, 5.648991, 1.996898], [2.824537, 5.648991, 9.98449], [2.824537, 5.648991, 17.972082], [-3.7e-05, 2.824491, 1.996898], [-3.7e-05, 2.824491, 9.98449], [-3.7e-05, 2.824491, 17.972082], [2.824463, 5.649009, 5.990694], [2.824463, 5.649009, 13.978286], [3.7e-05, 2.824509, 5.990694], [3.7e-05, 2.824509, 13.978286], [3.7e-05, 2.824509, 21.965878], [1.190744, 1.653102, 23.772959], [1.188861, 1.674722, 31.98362], [1.186978, 1.696342, 40.194281], [3.998175, 1.194969, 24.264121], [3.996292, 1.216589, 32.474782], [3.994409, 1.238209, 40.685443], [3.998646, 1.189564, 0.245578], [1.649883, 4.464841, 23.772966], [1.648, 4.486461, 31.983627], [1.646117, 4.508081, 40.194288], [4.457315, 4.006708, 24.264128], [4.455432, 4.028328, 32.474789], [4.453549, 4.049948, 40.68545], [4.457786, 4.001303, 0.245585], [0.318084, 0.067034, 26.080306], [0.316201, 0.088654, 34.290967], [0.314318, 0.110274, 42.501628], [2.477314, 2.903771, 26.079686], [2.475431, 2.925391, 34.290347], [2.473548, 2.947011, 42.501008], [1.189044, 1.650009, 28.388692], [1.187161, 1.671629, 36.599353], [1.185278, 1.693249, 44.810014], [4.012137, 1.20717, 27.853046], [4.010254, 1.22879, 36.063707], [4.008371, 1.25041, 44.274368], [1.634038, 4.47426, 28.394702], [1.632155, 4.49588, 36.605363], [1.630272, 4.5175, 44.816024], [4.457132, 4.031421, 27.859055], [4.455249, 4.053041, 36.069716], [4.453366, 4.074661, 44.280377], [5.329974, 5.592777, 21.95678], [5.328091, 5.614397, 30.167441], [5.326208, 5.636017, 38.378102], [5.324325, 5.657637, 46.588763], [3.168862, 2.77766, 30.168062], [3.166979, 2.79928, 38.378723], [3.165096, 2.8209, 46.589384], [-0.000471, 5.654405, 24.018543], [-0.002354, 5.676025, 32.229204], [-0.004237, 5.697645, 40.439865], [2.824029, 2.829905, 24.018543], [2.822146, 2.851525, 32.229204], [2.820263, 2.873145, 40.439865], [2.8245, 2.8245, -0.0], [-0.001412, 5.665215, 28.123874], [-0.003295, 5.686835, 36.334535], [-0.005178, 5.708455, 44.545196], [2.823088, 2.840715, 28.123874], [2.821205, 2.862335, 36.334535], [2.819322, 2.883955, 44.545196], [2.843538, 5.511899, 26.080509], [2.841655, 5.533519, 34.29117], [2.839772, 5.555139, 42.501831], [5.616845, 2.693952, 26.083198], [5.614962, 2.715572, 34.293859], [5.613079, 2.737192, 42.50452], [2.80452, 0.147911, 21.956578], [2.802637, 0.169531, 30.167239], [2.800754, 0.191151, 38.3779], [2.798871, 0.212771, 46.588561], [0.029331, 2.987478, 30.164549], [0.027448, 3.009098, 38.37521], [0.025565, 3.030718, 46.585871]]}, "structure_after_relaxing_A": {"symbols": ["O", "O", "O", "O", "O", "O", "O", "O", "O", "O", "O", "O", "O", "O", "O", "O", "O", "O", "O", "O", "O", "O", "O", "O", "O", "O", "O", "O", "O", "O", "O", "O", "O", "Ti", "Ti", "Ti", "Ti", "Ti", "Ti", "Ti", "Ti", "Ti", "Ti", "Ti", "Ba", "Ba", "Ba", "Ba", "Ba", "Ba", "Ba", "Ba", "Ba", "Ba", "Ba", "O", "O", "O", "O", "O", "O", "O", "O", "O", "O", "O", "O", "O", "O", "O", "O", "O", "O", "O", "O", "O", "O", "O", "O", "O", "O", "O", "O", "O", "O", "O", "O", "O", "O", "O", "O", "O", "O", "O", "Hf", "Hf", "Hf", "Sn", "Sn", "Sn", "Sn", "Sn", "Sn", "Sn", "Sn", "Sn", "Sn", "Sr", "Sr", "Sr", "Sr", "Sr", "Sr", "Sr", "Sr", "Sr", "Sr", "Sr", "Sr", "Sr"], "cell": [[5.649, 0.0, 0.0], [0.0, 5.649, 0.0], [-0.00612, 0.070265, 48.650526]], "positions": [[1.387741, 1.435123, 48.469512], [1.412402, 1.412211, 7.987475], [1.467792, 1.433015, 15.975884], [4.236902, 1.412289, 7.987708], [4.294331, 1.394103, 15.984853], [1.364944, 4.332013, 48.465253], [1.412098, 4.236711, 7.987475], [1.467799, 4.219875, 15.972817], [4.236598, 4.236789, 7.987708], [4.295747, 4.255519, 15.982686], [0.045526, 5.634356, 1.997231], [0.000198, 5.648957, 9.98449], [0.01892, 5.644962, 17.973279], [2.778676, 2.805951, 2.015807], [2.824302, 2.824457, 9.98449], [2.8113, 2.829748, 17.971071], [1.394549, 1.364417, 4.003602], [1.412402, 1.412211, 11.981504], [1.383956, 1.374529, 20.010934], [4.257826, 1.360059, 3.97468], [4.236902, 1.412289, 11.981272], [4.196823, 1.433231, 19.937965], [1.432328, 4.187381, 4.005566], [1.412098, 4.236711, 11.981504], [1.371931, 4.266913, 20.022361], [4.214113, 4.182385, 3.9773], [4.236598, 4.236789, 11.981272], [4.16533, 4.242244, 19.961554], [-0.004745, 5.636941, 6.005383], [-0.000198, 5.649043, 13.978286], [2.829657, 2.812165, 5.987983], [2.824698, 2.824543, 13.978286], [2.887187, 2.774817, 21.924199], [-0.028223, 0.013022, -0.103461], [0.0, 5.649, 7.987592], [-0.096486, 5.649541, 15.977111], [2.8245, 2.8245, 7.987592], [2.724375, 2.826328, 15.979743], [0.006569, 5.753517, 3.960277], [0.0, 5.649, 11.981388], [0.093138, 5.661, 19.974554], [2.818347, 2.927987, 4.013262], [2.8245, 2.8245, 11.981388], [2.933393, 2.833841, 19.97843], [2.823394, 5.667821, 1.995294], [2.824537, 5.648991, 9.98449], [2.825553, 5.653155, 17.966472], [-0.00257, 2.851274, 1.99604], [-3.7e-05, 2.824491, 9.98449], [0.00392, 2.829078, 17.968737], [2.82658, 5.667636, 6.002069], [2.824463, 5.649009, 13.978286], [-0.001922, 2.841176, 6.00187], [3.7e-05, 2.824509, 13.978286], [0.027287, 2.843533, 21.920869], [1.18687, 1.648826, 23.976373], [1.188861, 1.674722, 31.98362], [1.184057, 1.698942, 40.205173], [3.999291, 1.183052, 24.154742], [3.996292, 1.216589, 32.474782], [3.988206, 1.23098, 40.678034], [4.298654, 1.396396, -0.002595], [1.694691, 4.495634, 23.829119], [1.648, 4.486461, 31.983627], [1.650168, 4.510602, 40.203617], [4.460586, 3.997095, 24.208724], [4.455432, 4.028328, 32.474789], [4.460598, 4.041902, 40.677297], [4.257953, 4.291541, -0.007856], [0.260156, 0.018788, 26.094324], [0.316201, 0.088654, 34.290967], [0.282935, 0.099675, 42.502803], [2.539332, 2.919826, 26.095867], [2.475431, 2.925391, 34.290347], [2.505653, 2.939034, 42.497433], [1.180695, 1.658496, 28.358818], [1.187161, 1.671629, 36.599353], [1.132535, 1.73441, 44.75404], [4.001867, 1.19488, 27.867288], [4.010254, 1.22879, 36.063707], [3.977165, 1.20793, 44.345384], [1.642735, 4.482056, 28.391428], [1.632155, 4.49588, 36.605363], [1.67387, 4.555482, 44.76466], [4.477476, 4.011358, 27.914244], [4.455249, 4.053041, 36.069716], [4.482949, 4.038381, 44.358284], [5.504442, 5.658008, 21.92298], [5.335479, 5.624763, 30.17454], [5.326208, 5.636017, 38.378102], [5.445902, 5.692905, 46.616571], [3.160969, 2.768389, 30.175367], [3.166979, 2.79928, 38.378723], [3.056858, 2.842386, 46.571078], [0.023431, 5.637278, 24.032354], [-0.002354, 5.676025, 32.229204], [-0.007942, 5.696802, 40.438794], [2.817107, 2.822318, 24.033245], [2.822146, 2.851525, 32.229204], [2.823876, 2.872352, 40.434714], [2.826715, 2.831719, -0.052268], [-0.006616, 5.661757, 28.135699], [-0.003295, 5.686835, 36.334535], [0.006747, 5.698661, 44.550387], [2.830687, 2.844004, 28.135541], [2.821205, 2.862335, 36.334535], [2.804507, 2.87104, 44.536704], [2.831308, 5.540265, 26.06092], [2.841655, 5.533519, 34.29117], [2.834437, 5.558974, 42.509529], [5.63211, 2.707009, 26.103832], [5.614962, 2.715572, 34.293859], [5.617669, 2.741903, 42.51523], [2.869473, 0.034713, 21.862376], [2.805399, 0.167549, 30.168781], [2.800754, 0.191151, 38.3779], [2.825864, 0.117504, 46.642029], [0.029317, 2.98359, 30.164139], [0.027448, 3.009098, 38.37521], [-0.011494, 2.94705, 46.64227]]}}, "run_times": ["r²SCAN relaxation of a strained layer in the DFT code, 4 runs (20 atoms): 22 to 129 s each on 16 vCPUs (AMD EPYC, Intel Xeon).", "r²SCAN bands and permittivity of a strained layer in the DFT code, 2 runs (20 atoms): 106 to 122 s each on 16 vCPUs (Intel Xeon).", "r²SCAN, HSE06, dielectric-dependent hybrid and spin–orbit levels of a strained layer in the DFT code, 2 runs (20 atoms): 122 to 163 s each on 16 vCPUs (AMD EPYC).", "r²SCAN relaxation of the superlattice (120 atoms): 425 s on 16 vCPUs (Intel Xeon)."]}